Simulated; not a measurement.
{"formula": "TlBeScS3", "space_group": "Cmcm", "property": "effective masses", "method": {"name": "r²SCAN without spin–orbit coupling or phonons, as the bare bands' conductivity masses, averaged over each edge's carriers at 300 K", "program": "The DFT code and BoltzTraP2 26.3.1", "known_error": "Without spin–orbit coupling, masses in compounds of Tl, Pb, Bi, Po or At can be far off, and in our tests on two lead chalcogenides were about four times the measured ones or more."}, "notes": ["A carrier's mass is the harmonic mean over directions.", "The distance to the next band is the least at one k-point, among the states within 0.1 eV of the edge.", "Spin–orbit coupling on its heavy atoms can change the masses markedly.", "Coordinates of k are in the reciprocal axes of the conventional cell.", "The remaining notes are on the crystal's structure and ground state.", "The gap in r²SCAN is typically 20 to 30% too narrow, by our tests."], "caution": "Some of these results are doubtful; see the notes after them.", "structure": {"cell": {"a": 3.669, "b": 14.32, "c": 9.867}, "sites": [["Tl", "4c", 0, 0.2538, 0.25], ["Be", "4c", 0, 0.5367, 0.25], ["Sc", "4a", 0, 0, 0], ["S", "4c", 0, 0.9482, 0.25], ["S", "8f", 0, 0.3848, 0.5713]], "relaxed_in": "r²SCAN", "starting_structure": "a calculated one from the Open Quantum Materials Database"}, "values": {"electron_mass_mₑ": 1.4, "electron_masses_by_direction_mₑ": {"along a": 0.72, "along c": 1.3, "along b": 27}, "electron_density_of_states_mass_mₑ": 3.3, "effective_density_of_conduction_states_at_300_K_per_cm3": 1.5e+20, "conduction_bottom_at": "zone-boundary point k = (0.5, 0.5, 0)", "distance_to_the_next_conduction_band_eV": 0.0, "hole_mass_mₑ": 0.61, "hole_masses_by_direction_mₑ": {"along c": 0.49, "along b": 0.51, "along a": 1.2}, "hole_density_of_states_mass_mₑ": 0.64, "effective_density_of_valence_states_at_300_K_per_cm3": 1.3e+19, "valence_top_at": "zone-boundary point k = (0, 1, 0)", "distance_to_the_next_valence_band_eV": 0.43}, "ground_state": {"method": "r²SCAN", "program": "dft", "energy_above_hull_meV_per_atom": 37, "magnetic_order": "none"}, "notes_on_the_results": {"notes": ["HSE06 puts the conduction bottom at zone-boundary point k = (0.5, 0.5, 0.5), so the electrons' masses may differ from these."]}, "run_times": {"this_property": ["r²SCAN single point with band energies (12 atoms, 48 k-points, bands at 54 k-points): 17 s on 4 vCPUs (Intel Xeon).", "r²SCAN single point with band energies, 4 runs (12 atoms, 48 k-points): from 9 s to 20 s (both of those: bands at 320 k-points) on 16 vCPUs, summing to 56 s.", "BoltzTraP2, band interpolation and Boltzmann transport (12 atoms, 5 bands, 542 irreducible k-points): 8 s on 4 vCPUs (AMD EPYC).", "Together these used 17 vCPU-minutes."]}}